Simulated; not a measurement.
{"formula": "BaCaIn2Cl6", "space_group": "R3", "property": "orbital make-up of the electronic states", "method": {"name": "r²SCAN+rVV10, with Löwdin's projections of the states", "program": "our DFT code", "known_error": "In our tests on 61 crystals, our DFT code and VASP agreed within 0.05 eV on a centre and 1 point on a share nine times in ten, but another choice of orbitals often changes a share by 10 to 60% of itself, and typically moves a centre by 0.1 eV, or by 0.3 for an early metal's d and 0.7 for a metal's p."}, "notes": ["Our DFT code projects the states on free atoms' orbitals, made orthogonal by Löwdin's method, and our own script averages over energy, so counts and shares are approximate.", "A shell's centre is the mean energy of the middle 80% of its filled states, over all its element's atoms, and its marks are the means around their 10% and 90% points. Its count includes its share of the bonds, so a formally empty shell has one too.", "Energies are from the valence-band top, and states are counted down to −17 eV. A shell may have gaps between its marks, so its centre is a mean and needn't be a level. Weight in a distant band can pull a mark far out, and the centre too.", "The shares of the highest filled and the lowest empty state are means over any states that are degenerate with them. Those within 0.3 eV can differ, since a flatter band nearby can outweigh that state.", "The rest of the states lies in shells that aren't named, such as most elements' outer s, or in no orbital, as between the atoms. Most metals' empty p shells aren't projected on, so their neighbours' counts and shares take in part of that weight.", "The empty d shells of Ba and Ca are projected on for the shares, and not for the counts.", "The d shells of Ba and Ca are wide enough to take in part of the neighbours' states, so their weight in the filled states can be too high.", "These states are calculated without spin–orbit coupling, which would split Ba 5p and In 5p.", "The remaining notes are on the crystal's structure and ground state.", "The gap of a halide in r²SCAN+rVV10 is typically 25 to 35% too narrow, by our tests."], "caution": "The crystal's structure or ground state is in some doubt; see the notes after the results.", "values": {"filled_shells": {"Ba 5p": {"electrons_per_atom": 6.0, "centre_eV": -11.9, "lower_mark_eV": -12.5, "upper_mark_eV": -11.8}, "In 5s": {"electrons_per_atom": 1.9, "centre_eV": -2.01, "lower_mark_eV": -4.5, "upper_mark_eV": -0.2}, "In 5p": {"electrons_per_atom": 0.8, "centre_eV": null, "lower_mark_eV": null, "upper_mark_eV": -1.1}, "Cl 3p": {"electrons_per_atom": 5.7, "centre_eV": -2.52, "lower_mark_eV": -3.7, "upper_mark_eV": -1.6}}, "shares_within_0.3_eV_of_the_valence_band_top_percent": {"In 5s": 51, "Cl 3p": 39, "In 5p": 5, "Ba 5d": 2, "Ca 3d": 1, "the rest": 2}, "shares_within_0.3_eV_of_the_conduction_band_bottom_percent": {"In 5p": 60, "Ba 5d": 14, "Cl 3p": 6, "Ca 3d": 2, "In 5s": 2, "the rest": 15}, "shares_of_the_highest_filled_state_percent": {"In 5s": 49, "Cl 3p": 42, "In 5p": 7, "the rest": 1}, "shares_of_the_lowest_empty_state_percent": {"In 5p": 59, "Ba 5d": 13, "Cl 3p": 6, "Ca 3d": 3, "In 5s": 2, "the rest": 18}}, "structure": {"cell": {"a": 7.941, "c": 16.888}, "sites": [["Ba", "3a", 0, 0, 0], ["Ca", "3a", 0, 0, 0.4811], ["In", "3a", 0, 0, 0.2446], ["In", "3a", 0, 0, 0.7521], ["Cl", "9b", 0.0782, 0.3439, 0.5475], ["Cl", "9b", 0.0845, 0.6793, 0.0379]], "relaxed_in": "r²SCAN+rVV10", "starting_structure": "a calculated one from the Alexandria database"}, "ground_state": {"method": "r²SCAN+rVV10", "program": "our DFT code", "energy_above_hull_meV_per_atom": 85, "magnetic_order": "none"}, "notes_on_the_results": {"notes": ["Part of In 5p lies far down, among the s bands, which pull its lower mark down to −14.8 eV, and can pull its centre too, which comes out at −4.76 eV, so neither is given as a value.", "The highest energy at which Ba 5p holds most of the states is −11.83 eV, and the next band begins 7.20 eV above that.", "The remaining notes are on the crystal's structure and ground state.", "The crystal's relaxation moved far from the starting structure."]}, "run_times": {"this_property": ["Our DFT code, r²SCAN+rVV10 single point with density of states, 2 runs (10 atoms, 4×4×4 k-mesh, 9×9×9 k-mesh for the density of states): 48 to 57 s each on 16 vCPUs (Intel Xeon).", "Of these, the runs added for the analysis of the shells (methods run: r²SCAN+rVV10) used 15 vCPU-minutes.", "Of these, the runs added for the analysis of the band edges (methods run: r²SCAN+rVV10) used 13 vCPU-minutes.", "A calculation may also rest on runs that weren't added for it."]}}